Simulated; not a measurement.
{"formula": "CsAcTa2O7", "space_group": "P4/mmm", "property": "orbital make-up of the electronic states", "method": {"name": "r²SCAN, with Löwdin's projections of the states", "program": "our DFT code", "known_error": "In our tests on 61 crystals, our DFT code and VASP agreed within 0.05 eV on a centre and 1 point on a share nine times in ten, but another choice of orbitals often changes a share by 10 to 60% of itself, and typically moves a centre by 0.1 eV, or by 0.3 for an early metal's d and 0.7 for a metal's p."}, "notes": ["Our DFT code projects the states on free atoms' orbitals, made orthogonal by Löwdin's method, and our own script averages over energy, so counts and shares are approximate.", "A shell's centre is the mean energy of the middle 80% of its filled states, over all its element's atoms, and its marks are the means around their 10% and 90% points. Its count includes its share of the bonds, so a formally empty shell has one too.", "What a shell has below the lowest energy that is counted, as in the 2s bands of N, O and F, is left out, so its count can be short.", "Energies are from the valence-band top, and states are counted down to −12 eV, or −17 for Cs 5p. A shell may have gaps between its marks, so its centre is a mean and needn't be a level. Weight in a distant band can pull a mark far out, and the centre too.", "The shares of the highest filled and the lowest empty state are means over any states that are degenerate with them. Those within 0.3 eV can differ, since a flatter band nearby can outweigh that state.", "The rest of the states lies in shells that aren't named, such as most elements' outer s, or in no orbital, as between the atoms. Most metals' empty p shells aren't projected on, so their neighbours' counts and shares take in part of that weight.", "The empty d shell of Cs isn't projected on, so the other atoms' shares take in part of that weight.", "The d shell of Ac is wide enough to take in part of the neighbours' states, so its weight in the filled states can be too high.", "The f shell of Ac is empty in the free atom, so its count is mixed in from other states, and its weight in the filled states depends much on the projection.", "These states are calculated without spin–orbit coupling, which would split Cs 5p and Ta 5d.", "The remaining notes are on the crystal's structure and ground state.", "The gap in r²SCAN is typically 20 to 30% too narrow, by our tests."], "structure": {"cell": {"a": 3.916, "c": 11.51}, "sites": [["Cs", "1a", 0, 0, 0], ["Ac", "1b", 0, 0, 0.5], ["Ta", "2h", 0.5, 0.5, 0.2969], ["O", "1d", 0.5, 0.5, 0.5], ["O", "2h", 0.5, 0.5, 0.1426], ["O", "4i", 0, 0.5, 0.3322]], "relaxed_in": "r²SCAN", "starting_structure": "a calculated one from the Alexandria database"}, "values": {"filled_shells": {"Cs 5p": {"electrons_per_atom": 6.0, "centre_eV": -6.21, "lower_mark_eV": -6.7, "upper_mark_eV": -5.4}, "Ac 6d": {"electrons_per_atom": 1.0, "centre_eV": -2.65, "lower_mark_eV": -4.7, "upper_mark_eV": -0.8}, "Ac 5f": {"electrons_per_atom": 0.4, "centre_eV": -2.2, "lower_mark_eV": -4.7, "upper_mark_eV": -0.4}, "Ta 5d": {"electrons_per_atom": 2.4, "centre_eV": -3.53, "lower_mark_eV": -5.2, "upper_mark_eV": -1.5}, "O 2p": {"electrons_per_atom": 4.9, "centre_eV": -2.18, "lower_mark_eV": -4.6, "upper_mark_eV": -0.5}}, "shares_within_0.3_eV_of_the_valence_band_top_percent": {"O 2p": 94, "Ac 5f": 1, "Ac 6d": 1, "Ta 5d": 1, "the rest": 3}, "shares_within_0.3_eV_of_the_conduction_band_bottom_percent": {"Ta 5d": 94, "O 2p": 3, "Ac 6d": 2, "Ac 5f": 1, "the rest": 1}, "shares_of_the_highest_filled_state_percent": {"O 2p": 94, "Ac 5f": 3, "Ta 5d": 1, "the rest": 2}, "shares_of_the_lowest_empty_state_percent": {"Ta 5d": 96, "Ac 6d": 3}}, "ground_state": {"method": "r²SCAN", "program": "our DFT code", "energy_above_hull_meV_per_atom": 0, "magnetic_order": "none"}, "notes_on_the_results": {"notes": ["The highest energy at which Cs 5p holds most of the states is −5.54 eV, with no empty range between that and the next filled states."]}, "run_times": {"this_property": ["Our DFT code, r²SCAN single point with density of states (11 atoms, 147 k-points, 980-point k-mesh for the density of states): 21 s on 16 vCPUs (Intel Xeon)."]}}